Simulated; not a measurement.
{"formula": "PbI2", "space_group": "P6_3mc", "property": "electronic permittivity and Born charges", "method": {"name": "HSE06 perturbation theory, with the ions held, on the structure from r²SCAN+rVV10", "program": "dft", "known_error": "In our tests of HSE06 on 19 crystals without moments, the electronic permittivity was typically 2% from the measured one, and at worst 35% too low."}, "notes": ["The indices and the reflectance, at normal incidence, hold well below the gap and above the vibrations, and the polarisability is by Clausius and Mossotti's relation. A single permittivity is a mean over directions, and the single index and the reflectance follow from the mean electronic permittivity. The principal indices are listed lowest first, and the birefringence is their spread.", "Tensors have x along a and y in the plane of a and b, and a Born tensor is that of the atom at its site's listed position, with a row for each direction of the field. An element's sites are numbered in the structure's order.", "The structure's stability wasn't tested in HSE06.", "The values leave out spin–orbit coupling.", "The remaining notes are on the crystal's structure and ground state.", "Without spin–orbit coupling, the gap in r²SCAN+rVV10 of a halide of Tl or Pb is typically about 10% too narrow.", "With spin–orbit coupling a gap in r²SCAN+rVV10 is usually too narrow, so it needn't be nearer the real one than the gap without."], "structure": {"cell": {"a": 4.559, "c": 14.138}, "sites": [["Pb", "2b", "1/3", "2/3", 0], ["I", "2a", 0, 0, 0.1331], ["I", "2b", "1/3", "2/3", 0.3669]], "relaxed_in": "r²SCAN+rVV10", "starting_structure": "a measured one from the Crystallography Open Database"}, "values": {"electronic_permittivity": 5.48, "refractive_index": 2.34, "principal_refractive_indices": [2.136, 2.437, 2.437], "birefringence": 0.301, "reflectance_below_the_gap": 0.161, "electronic_polarisability_Å3_per_formula_unit": 18.2, "electronic_permittivity_tensor": [[5.94, 0, 0], [0, 5.94, 0], [0, 0, 4.56]], "born_charges_e": [{"site": "Pb", "mean": 3.34, "tensor": [[4.03, 0, 0], [0, 4.03, 0], [0, 0, 1.95]]}, {"site": "I1", "mean": -1.68, "tensor": [[-2.03, 0, 0], [0, -2.03, 0], [0, 0, -0.98]]}, {"site": "I2", "mean": -1.66, "tensor": [[-2.01, 0, 0], [0, -2.01, 0], [0, 0, -0.97]]}]}, "measured": ["Measured on PbI2 (P-3m1): electronic permittivity 6.1 (in the basal plane, infrared reflectivity).", "Measured on PbI2 (2H, P-3m1): electronic permittivity 6.1 (in the basal plane).", "Measured on PbI2 (P-3m1): refractive index 2.7."], "ground_state": {"method": "r²SCAN+rVV10", "program": "dft", "energy_above_hull_meV_per_atom": 0, "magnetic_order": "none"}, "run_times": {"this_property": ["HSE06 single point (6 atoms, 32 k-points): 24 s on 16 vCPUs (Intel Xeon).", "HSE06 DFPT permittivity and Born charges with their ground state (6 atoms, 32 k-points, further k-points of its own for the field's response): 70 s on 32 vCPUs (Intel Xeon).", "Together these used 44 vCPU-minutes."]}}